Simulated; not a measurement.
{"formula": "Cu2HgGeTe2Se2", "space_group": "C2", "property": "orbital make-up of the electronic states", "method": {"name": "r²SCAN+rVV10, with Löwdin's projections of the states", "program": "our DFT code", "known_error": "In our tests on 61 crystals, our DFT code and VASP agreed within 0.05 eV on a centre and 1 point on a share nine times in ten, but another choice of orbitals often changes a share by 10 to 60% of itself, and typically moves a centre by 0.1 eV, or by 0.3 for an early metal's d and 0.7 for a metal's p."}, "notes": ["Our DFT code projects the states on free atoms' orbitals, made orthogonal by Löwdin's method, and our own script averages over energy, so counts and shares are approximate.", "A shell's centre is the mean energy of the middle 80% of its filled states, over all its element's atoms, and its marks are the means around their 10% and 90% points. Its count includes its share of the bonds, so a formally empty shell has one too.", "Energies are from the Fermi level, and states are counted down to −12 eV, or −17 for Hg 5d, Ge 4s, Ge 4p, Te 5s, Te 5p and Se 4p. A shell may have gaps between its marks, so its centre is a mean and needn't be a level. Weight in a distant band can pull a mark far out, and the centre too.", "Densities of states are of both spins, and are converged to about 5%, except beside narrow peaks and in dips. Those at the Fermi level are averaged over about 0.1 eV, so beside a steep edge they take in its tail.", "The rest of the states lies in shells that aren't named, such as most elements' outer s, or in no orbital, as between the atoms. Most metals' empty p shells aren't projected on, so their neighbours' counts and shares take in part of that weight.", "These states are calculated without spin–orbit coupling, which would split Hg 5d, Se 4p and Te 5p.", "The remaining notes are on the crystal's structure and ground state.", "r²SCAN+rVV10 puts Cu's and Ag's filled d levels too high, so such a compound's gap is typically 0.6 to 1.1 eV too narrow, and can close."], "values": {"filled_shells": {"Cu 3d": {"electrons_per_atom": 9.8, "centre_eV": -2.37, "lower_mark_eV": -3.8, "upper_mark_eV": -1.2}, "Hg 5d": {"electrons_per_atom": 10.0, "centre_eV": -7.45, "lower_mark_eV": -7.7, "upper_mark_eV": -6.6}, "Ge 4s": {"electrons_per_atom": 1.4, "centre_eV": -9.87, "lower_mark_eV": -14.6, "upper_mark_eV": -5.0}, "Ge 4p": {"electrons_per_atom": 2.3, "centre_eV": null, "lower_mark_eV": null, "upper_mark_eV": -1.9}, "Te 5s": {"electrons_per_atom": 1.8, "centre_eV": -11.89, "lower_mark_eV": -12.6, "upper_mark_eV": -6.6}, "Te 5p": {"electrons_per_atom": 4.5, "centre_eV": -3.35, "lower_mark_eV": -6.3, "upper_mark_eV": -0.9}, "Se 4p": {"electrons_per_atom": 4.7, "centre_eV": -3.85, "lower_mark_eV": -6.6, "upper_mark_eV": -1.1}}, "states_at_the_fermi_level_per_eV_per_atom": 0.01, "mean_states_per_eV_per_atom_in_ranges_from_the_fermi_level": {"−1.5 to 0 eV": 0.56, "−0.3 to 0 eV": 0.08, "0 to 0.3 eV": 0.011, "0 to 1.5 eV": 0.19}, "shares_at_the_fermi_level_percent": {"Cu 3d": 31, "Te 5p": 30, "Se 4p": 29, "Ge 4s": 2, "Ge 4p": 1, "Hg 5d": 1, "Te 5s": 1, "the rest": 5}, "states_at_the_fermi_level_per_eV_per_atom_of_its_element": {"Cu 3d": 0.012, "Hg 5d": 0.001, "Ge 4s": 0.001, "Ge 4p": 0.001, "Te 5s": 0.0, "Te 5p": 0.012, "Se 4p": 0.011}}, "structure": {"cell": {"a": 12.838, "b": 5.965, "c": 5.95, "beta": 116.75}, "sites": [["Cu", "4c", 0.2498, 0, 0.2773], ["Hg", "2a", 0, 0.5035, 0], ["Ge", "2b", 0, 0.0315, 0.5], ["Te", "4c", 0.1416, 0.7773, 0.8699], ["Se", "4c", 0.134, 0.2424, 0.3976]], "relaxed_in": "r²SCAN+rVV10", "starting_structure": "a calculated one from the Open Quantum Materials Database"}, "ground_state": {"method": "r²SCAN+rVV10", "program": "our DFT code", "energy_above_hull_meV_per_atom": 20, "magnetic_order": "none"}, "notes_on_the_results": {"notes": ["Part of Ge 4p lies far down, among the s bands, which pull its lower mark down to −13.1 eV, and can pull its centre too, which comes out at −5.56 eV, so neither is given as a value.", "Within 1.5 eV of the Fermi level the density of states, per eV and atom and averaged over about 0.1 eV, is highest (0.98) at the lower end of that range. Within 1.5 eV of the Fermi level it is lowest (0.005) at +0.05 eV."]}, "run_times": {"this_property": ["Our DFT code, r²SCAN+rVV10 single point with density of states (8 atoms, 7×7×7 k-mesh, 13×13×13 k-mesh for the density of states): 71 s on 16 vCPUs (AMD EPYC)."]}}